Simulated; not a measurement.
{"material": "amorphous SiO₂/largely crystalline HfO₂ with an oxide layer of W, at 10.9×10¹⁴ cations/cm²", "family": "thinner and thicker dipole layers between amorphous silica and largely crystalline hafnia", "design": {"dopant": "W", "codopant": null, "share": 50, "cations": 12}, "added_cations_1e14_per_cm2": {"W": 10.88}, "method": "Learned potentials made this structure. NEP89 quenched the two films, and PET-MAD relaxed them, and then, with every mass set to 25 u, melted the middle of the stack at 5000 K, held it at 3200 K for 4.5 ps, cooled it to 1400 K in 9 ps and then to 100 K, and relaxed it. r²SCAN at 500 eV (PAW, Γ point, dipole correction) then relaxed it for up to 12 steps, towards 0.12 eV/Å. Atoms tagged 0 stayed where the potentials put them, and those tagged 2 moved as one body. The undoped stacks' and crystalline oxides' values were calculated beforehand in the DFT code, with the same PAW files. A threshold shift is the vacuum step of a blank, which is the same stack with a layer of HfO₂, less this stack's. Each film's order is measured by the strongest Bragg peak of its outermost 12 cations, which is 1 in a perfect crystal. With only that many atoms, even a glass has a sizeable peak by chance. They are mostly atoms that are held during the melt, so either film can be less ordered nearer the layer. A cell counts only if a chain of bonds to oxygen joins the silica to the hafnia. By our own rule, a bond is within 1.25 times the sum of two covalent radii, or 3.1 Å for Ag, Cd, Hg, Tl, Pb, Bi and Po. This test wasn't applied to the blank's cells, or to those of the check against measurements. The blank's layer has as many cations as this one. What HSE06 adds to the blank is taken from a blank with eight.", "check_against_measurements": "At this dose the method failed its check. With La, Al and Y, mean shifts from the blank were 0.37 V off, where predicting no shift gives 0.29, though the three came out in the measured order. From the stack with no layer, which wasn't the check's zero, they were 0.20 V off. The measured values were interpolated or scaled from other doses, and the other elements and quantities are unchecked at this one. No measured shift was compared for W.", "limits": "There is no silicon channel, gate metal or fixed charge, and the layer was put at the interface by hand. The potentials have no explicit long-range electrostatics. PET-MAD's energies favour large dipoles more than r²SCAN's do, so it probably exaggerates differences between layers. The slab's free faces can set its gap. The melt's height is fixed by an assumed volume for each oxide, which the added thickness mostly repeats.", "zero_of_the_shifts": "The blank only adds HfO₂ to HfO₂, which should shift nothing, yet its vacuum step lies 0.41 ± 0.05 V from that of the stack with no layer, for an unknown cause. So the zero of these shifts is unsure by about that much, and those from the blank were mostly more negative than the measured ones. This layer's mean shift is negative from the blank and positive from the stack with no layer, so the calculation doesn't show which way it moves a threshold.", "threshold_shift_of_all_cells_V": {"mean": -0.392, "standard_error": 0.086, "cells": 108, "mean_from_the_stack_with_no_layer": 0.01}, "r2SCAN": {"vacuum_step_hafnia_less_silica_eV": -0.746, "slab_gap_eV": 2.814, "highest_filled_state_shares": {"Si": 0.0, "O": 0.95, "Hf": 0.04, "W": 0.01}, "lowest_empty_state_shares": {"Si": 0.0, "O": 0.4, "Hf": 0.02, "W": 0.58}, "threshold_shift_V": -1.106, "largest_force_left_eV_per_angstrom": 2.204, "dopants": {"W": {"effective_coordination_number": 4.15, "oxygen_bond_angstrom": 1.807, "share_of_its_oxygens_on_Si": 0.09, "share_of_its_oxygens_on_Hf": 0.28}}, "strongest_Bragg_peak_of_the_outermost": {"Hf": 1.0, "Si": 0.47}, "fewest_bonds_to_cut_to_part_the_films": 3, "Si_O_Si_bridges": 46, "oxygens_on_one_Si": 4, "O_O_bonds": 0}, "structure_from_the_learned_potentials": {"cell_angstrom": [10.5, 10.5, 33.0], "elements": "Si O O O O O O Si O Si O O Si O Si Si O O O O O O O Si O Si Si Si O Si O O Si O Si O O O Si Si O O O O O O Si Si O O O O O O Si Si O O O O O Si Si O O O O Si O Si O Si Hf O O Hf O O Hf Hf Hf O O Hf O O Hf O O O O O O Hf Hf O O Hf O O O O O O O O Hf O O Hf O O Hf Hf O O Hf O O O O O O Hf O Hf O O O Hf O O O Hf Hf Hf Hf O O O O O Hf Hf O O O W O O O O O W O O O W O O O W W O O W O O W O W O O O O O O O W W O O O O O O W O O O O W", "tags": "111010101010111010011001010101100011111010010110000111001101001101000001211112221112221121212212111211121112221221221211222121111212212121212222111111111111111111111111111111111111111111111111", "positions_angstrom": [[7.171, 3.938, 12.096], [2.198, 10.375, 11.393], [0.77, 6.133, 15.933], [4.388, 4.452, 6.248], [2.644, 7.698, 11.802], [7.135, 4.186, 6.181], [2.651, 2.462, 12.009], [8.097, 5.47, 6.556], [6.134, 2.693, 12.196], [2.338, 1.19, 5.992], [6.432, 1.318, 9.985], [5.652, 2.505, 7.625], [4.996, 7.946, 9.734], [6.13, 8.814, 10.507], [9.918, 3.098, 13.398], [0.326, 8.301, 8.617], [8.332, 8.432, 11.768], [5.387, 7.601, 8.225], [7.51, 8.94, 7.159], [6.94, 0.049, 12.309], [4.204, 6.036, 13.069], [2.685, 3.723, 7.96], [7.8, 0.941, 7.749], [1.693, 3.589, 11.33], [9.202, 10.196, 5.603], [6.062, 1.215, 11.564], [0.176, 9.542, 5.935], [3.434, 6.279, 11.669], [9.549, 5.746, 5.855], [3.175, 1.162, 11.218], [7.438, 6.564, 10.073], [5.148, 8.707, 5.963], [6.307, 1.23, 8.397], [0.181, 9.492, 7.549], [2.491, 8.917, 10.765], [6.65, 5.3, 12.8], [9.378, 8.111, 9.344], [4.55, 6.567, 10.496], [7.342, 5.143, 9.291], [5.132, 10.328, 6.22], [8.449, 3.413, 12.882], [1.743, 5.409, 6.02], [5.978, 4.854, 8.462], [2.475, 5.023, 11.268], [0.517, 6.892, 7.827], [3.381, 1.612, 9.655], [5.712, 6.424, 13.544], [0.481, 6.482, 6.253], [0.49, 7.967, 5.467], [2.345, 2.781, 5.534], [3.814, 0.568, 5.674], [3.74, 8.96, 9.752], [1.259, 8.571, 9.83], [0.416, 3.706, 12.293], [2.765, 4.144, 6.39], [6.256, 7.944, 6.895], [7.528, 4.093, 10.503], [6.104, 7.928, 12.983], [8.501, 5.274, 8.131], [4.577, 0.661, 11.785], [6.557, 0.323, 5.557], [7.849, 10.387, 6.488], [6.782, 8.971, 11.97], [9.699, 6.511, 11.616], [1.267, 0.123, 5.362], [1.245, 2.96, 9.862], [5.297, 0.058, 7.845], [2.272, 2.344, 8.705], [1.971, 1.234, 7.576], [5.749, 4.013, 7.071], [7.004, 6.656, 6.276], [8.748, 7.35, 10.583], [9.975, 2.186, 27.202], [7.146, 3.906, 23.951], [2.751, 2.279, 17.711], [0.527, 5.562, 23.441], [7.118, 0.49, 23.968], [3.577, 3.934, 27.629], [2.135, 7.433, 26.107], [4.726, 5.683, 27.195], [3.17, 3.86, 22.2], [9.128, 9.082, 14.062], [10.123, 3.778, 14.833], [9.973, 5.685, 27.211], [5.975, 5.684, 25.61], [6.017, 0.433, 27.576], [0.464, 2.046, 23.557], [5.329, 0.128, 20.114], [8.826, 7.436, 27.638], [5.224, 0.783, 17.476], [8.829, 0.442, 27.637], [6.378, 7.384, 20.333], [8.826, 3.934, 27.632], [4.724, 9.18, 27.201], [0.36, 9.141, 23.453], [0.725, 9.178, 25.626], [1.055, 7.539, 18.278], [8.396, 3.877, 22.175], [9.808, 3.762, 23.643], [0.768, 3.936, 27.575], [7.086, 7.444, 23.959], [1.832, 7.545, 23.796], [1.886, 3.866, 23.96], [3.253, 9.182, 25.813], [9.786, 7.225, 23.43], [1.77, 2.29, 21.986], [3.138, 7.282, 22.094], [8.504, 2.186, 25.813], [0.769, 0.435, 27.575], [7.39, 7.435, 26.104], [7.231, 2.204, 22.01], [3.577, 7.433, 27.628], [9.976, 9.184, 27.213], [5.864, 5.663, 23.498], [8.504, 9.187, 25.826], [3.249, 5.684, 25.812], [8.286, 0.367, 22.259], [0.732, 2.184, 25.62], [1.484, 8.032, 20.978], [1.964, 0.538, 24.057], [0.723, 5.688, 25.624], [3.256, 2.182, 25.819], [6.018, 3.94, 27.576], [5.797, 2.188, 23.509], [3.578, 0.431, 27.632], [5.55, 9.137, 23.561], [4.633, 4.062, 23.61], [4.647, 0.452, 23.825], [2.029, 5.57, 22.097], [7.391, 0.436, 26.109], [4.541, 5.719, 21.439], [8.502, 5.686, 25.823], [6.017, 7.43, 27.571], [8.187, 7.596, 22.134], [7.388, 3.936, 26.104], [3.186, 0.539, 22.364], [4.724, 2.183, 27.208], [9.768, 0.402, 23.84], [5.978, 2.19, 25.625], [6.65, 9.173, 18.084], [0.767, 7.436, 27.585], [5.978, 9.179, 25.619], [2.139, 3.933, 26.103], [2.14, 0.432, 26.105], [0.795, 7.504, 13.656], [8.475, 4.192, 19.906], [0.546, 10.032, 19.366], [6.323, 7.942, 16.436], [7.087, 2.079, 18.533], [0.59, 3.868, 17.257], [3.084, 3.716, 20.103], [2.661, 0.747, 20.246], [8.023, 7.95, 16.233], [9.673, 5.53, 19.726], [3.268, 0.578, 15.522], [0.398, 10.431, 15.986], [5.434, 3.477, 16.776], [1.833, 8.625, 19.29], [7.353, 5.618, 22.096], [5.883, 6.537, 15.143], [5.944, 4.804, 19.16], [3.49, 0.683, 17.197], [5.132, 6.47, 19.613], [0.958, 5.135, 19.478], [10.007, 5.145, 21.647], [10.09, 4.978, 16.279], [8.053, 4.241, 16.766], [5.332, 6.974, 17.862], [6.732, 3.704, 17.839], [1.201, 10.274, 21.977], [0.886, 1.041, 20.459], [4.581, 7.256, 23.591], [9.424, 9.196, 22.002], [5.633, 9.252, 15.581], [3.13, 5.068, 17.797], [6.912, 9.222, 22.114], [2.925, 9.621, 18.029], [8.027, 0.161, 20.098], [9.644, 7.384, 13.364], [6.614, 0.218, 18.995], [9.857, 1.732, 21.636], [9.047, 7.108, 20.27], [0.698, 2.417, 19.374], [10.076, 1.485, 13.64], [3.92, 9.182, 22.152], [8.295, 0.773, 15.859], [9.592, 0.182, 14.912], [4.372, 2.173, 22.03], [9.078, 6.184, 14.505], [3.573, 7.533, 19.824], [9.46, 5.845, 17.923], [2.155, 3.903, 18.584]]}, "structure_after_r2SCAN": {"cell_angstrom": [10.5, 10.5, 33.0], "elements": "Si O O O O O O Si O Si O O Si O Si Si O O O O O O O Si O Si Si Si O Si O O Si O Si O O O Si Si O O O O O O Si Si O O O O O O Si Si O O O O O Si Si O O O O Si O Si O Si Hf O O Hf O O Hf Hf Hf O O Hf O O Hf O O O O O O Hf Hf O O Hf O O O O O O O O Hf O O Hf O O Hf Hf O O Hf O O O O O O Hf O Hf O O O Hf O O O Hf Hf Hf Hf O O O O O Hf Hf O O O W O O O O O W O O O W O O O W W O O W O O W O W O O O O O O O W W O O O O O O W O O O O W", "tags": "111010101010111010011001010101100011111010010110000111001101001101000001211112221112221121212212111211121112221221221211222121111212212121212222111111111111111111111111111111111111111111111111", "positions_angstrom": [[7.216, 3.869, 12.048], [2.192, 10.362, 11.352], [0.692, 5.997, 15.873], [4.388, 4.452, 6.248], [2.676, 7.696, 11.826], [7.135, 4.186, 6.181], [2.589, 2.434, 12.007], [8.097, 5.47, 6.556], [6.146, 2.658, 12.182], [2.338, 1.19, 5.992], [6.419, 1.3, 9.983], [5.652, 2.505, 7.625], [5.032, 7.963, 9.737], [6.214, 8.812, 10.439], [9.994, 3.021, 13.26], [0.326, 8.301, 8.617], [8.353, 8.356, 11.807], [5.387, 7.601, 8.225], [7.51, 8.94, 7.159], [6.946, 0.0, 12.28], [4.258, 5.945, 13.044], [2.685, 3.723, 7.96], [7.8, 0.941, 7.749], [1.72, 3.611, 11.277], [9.202, 10.196, 5.603], [6.066, 1.175, 11.564], [0.176, 9.542, 5.935], [3.467, 6.264, 11.673], [9.549, 5.746, 5.855], [3.17, 1.158, 11.209], [7.511, 6.526, 10.106], [5.148, 8.707, 5.963], [6.307, 1.23, 8.397], [0.181, 9.492, 7.549], [2.521, 8.897, 10.756], [6.729, 5.274, 12.675], [9.36, 8.206, 9.324], [4.585, 6.605, 10.515], [7.355, 5.128, 9.292], [5.132, 10.328, 6.22], [8.487, 3.29, 12.831], [1.743, 5.409, 6.02], [5.978, 4.854, 8.462], [2.571, 4.993, 11.173], [0.517, 6.892, 7.827], [3.388, 1.625, 9.655], [5.778, 6.368, 13.442], [0.481, 6.482, 6.253], [0.49, 7.967, 5.467], [2.345, 2.781, 5.534], [3.814, 0.568, 5.674], [3.791, 8.999, 9.781], [1.316, 8.484, 9.806], [0.415, 3.798, 12.19], [2.765, 4.144, 6.39], [6.256, 7.944, 6.895], [7.564, 4.026, 10.454], [6.032, 7.895, 12.876], [8.501, 5.274, 8.131], [4.565, 0.658, 11.792], [6.557, 0.323, 5.557], [7.849, 10.387, 6.488], [6.823, 8.919, 11.932], [9.989, 6.569, 11.343], [1.267, 0.123, 5.362], [1.242, 2.958, 9.836], [5.297, 0.058, 7.845], [2.272, 2.344, 8.705], [1.971, 1.234, 7.576], [5.749, 4.013, 7.071], [7.004, 6.656, 6.276], [8.795, 7.389, 10.565], [10.424, 1.781, 27.129], [7.593, 3.502, 23.9], [3.042, 2.0, 17.491], [0.978, 5.173, 23.402], [7.547, 0.057, 23.889], [4.026, 3.53, 27.555], [2.583, 7.028, 26.034], [5.174, 5.278, 27.122], [3.599, 3.486, 22.055], [10.172, 8.807, 13.826], [10.271, 3.54, 14.747], [10.422, 5.28, 27.137], [6.424, 5.279, 25.537], [6.466, 0.028, 27.503], [0.94, 1.642, 23.482], [5.798, -0.266, 20.18], [9.274, 7.031, 27.564], [5.372, 0.349, 17.642], [9.277, 0.037, 27.564], [6.549, 7.043, 20.084], [9.275, 3.529, 27.559], [5.172, 8.776, 27.127], [0.85, 8.767, 23.368], [1.173, 8.774, 25.552], [1.16, 7.148, 18.355], [8.81, 3.483, 22.163], [10.278, 3.361, 23.566], [1.217, 3.532, 27.502], [7.524, 7.042, 23.913], [2.309, 7.167, 23.692], [2.347, 3.466, 23.875], [3.701, 8.777, 25.74], [10.253, 6.867, 23.466], [2.195, 1.923, 21.871], [3.539, 6.89, 21.921], [8.953, 1.782, 25.74], [1.217, 0.03, 27.502], [7.839, 7.03, 26.03], [7.674, 1.794, 21.976], [4.025, 7.028, 27.554], [10.424, 8.78, 27.139], [6.328, 5.27, 23.482], [8.952, 8.782, 25.753], [3.698, 5.279, 25.738], [8.732, -0.058, 22.198], [1.18, 1.779, 25.546], [1.802, 7.685, 20.95], [2.429, 0.134, 23.963], [1.172, 5.283, 25.55], [3.704, 1.777, 25.745], [6.466, 3.535, 27.502], [6.214, 1.78, 23.423], [4.026, 0.026, 27.558], [5.993, 8.719, 23.456], [5.086, 3.703, 23.426], [5.089, 0.042, 23.691], [2.421, 5.178, 22.018], [7.84, 0.032, 26.036], [4.758, 5.303, 21.038], [8.951, 5.282, 25.749], [6.465, 7.025, 27.498], [8.708, 7.163, 22.143], [7.837, 3.532, 26.03], [3.639, 0.135, 22.216], [5.172, 1.779, 27.134], [10.21, 0.016, 23.754], [6.426, 1.785, 25.552], [7.062, 8.887, 17.982], [1.216, 7.031, 27.512], [6.427, 8.775, 25.545], [2.588, 3.528, 26.029], [2.589, 0.028, 26.031], [1.246, 6.497, 13.464], [8.88, 3.749, 19.996], [0.811, 9.695, 19.344], [6.706, 7.736, 16.315], [7.384, 1.734, 18.387], [0.981, 3.633, 17.107], [3.428, 3.222, 19.971], [3.039, 0.375, 20.08], [8.362, 7.32, 16.164], [9.984, 5.131, 19.732], [3.828, 0.093, 15.465], [1.043, 10.567, 15.652], [5.684, 2.98, 16.477], [2.059, 8.262, 19.236], [7.732, 5.231, 22.035], [6.036, 6.438, 15.03], [6.298, 4.509, 18.765], [3.707, 0.3, 17.133], [5.339, 6.144, 19.32], [1.253, 4.697, 19.424], [10.352, 4.911, 21.662], [10.282, 4.628, 16.272], [8.279, 3.905, 16.505], [5.534, 6.809, 17.627], [6.946, 3.294, 17.548], [1.637, 9.944, 21.876], [1.266, 0.713, 20.36], [5.03, 6.806, 23.36], [9.886, 8.785, 21.942], [6.422, 9.121, 15.363], [3.529, 4.808, 17.885], [7.385, 8.768, 22.041], [3.043, 9.211, 17.84], [8.443, -0.173, 20.013], [10.187, 7.019, 13.178], [6.997, -0.114, 18.975], [10.293, 1.348, 21.552], [9.286, 6.72, 20.184], [1.049, 2.05, 19.232], [10.261, 1.399, 13.346], [4.34, 8.776, 22.051], [8.842, 0.176, 15.604], [10.23, 0.01, 14.596], [4.795, 1.784, 21.933], [9.195, 5.968, 14.097], [3.809, 7.262, 19.627], [9.641, 5.331, 17.947], [2.51, 3.552, 18.49]]}, "notes_on_the_results": {"note": "This is one small cell. Its step scatters from cell to cell by 0.6 to 1.2 V, depending on the layer, so only the mean of many is a prediction. A state's shares are as the DFT code divides it among the atoms, and another division would give other shares. In 25 of the 108 cells in the mean, cutting 3 bonds or fewer would part the two films. The other 83 have a mean shift of −0.36 ± 0.10 V."}, "run_times": ["melt and quench of 2 cells with the learned potential PET-MAD, 64 runs (192 atoms): 2,823 to 6,207 s each on 4 vCPUs (AMD EPYC, Intel Xeon).", "r²SCAN relaxation, 128 runs (192 atoms): 179 to 1,510 s each on 16 vCPUs (AMD EPYC, Intel Xeon).", "HSE06 single point, 4 runs (192 atoms): 663 to 1,367 s each on 16 vCPUs (AMD EPYC, Intel Xeon)."]}